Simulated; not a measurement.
{"material": "ErZn₁₂ on 6H-SiC(000-1)", "family": "contacts to silicon carbide", "design": {"semiconductor": "6H-SiC", "face": "(000-1)", "contact": "ErZn12"}, "name": "ErZn₁₂ on 6H-SiC(000-1)", "semiconductor": "6H-SiC", "semiconductor_face": "(000-1)", "contact": "ErZn12", "contact_structure": "relaxed from COD 1524775", "contact_space_group": "I4/mmm", "spin": "none, so any magnetic order is left out", "terminating_element": null, "segregated_element": null, "method": "Periodic cells of alternating semiconductor and contact, each with two interfaces and its own orientation of the contact, which takes the strain. The learned potential PET-MAD chose each cell's endings and arrangement. Our DFT code then relaxed all but the semiconductor's middle in r²SCAN (PAW, 480 eV). A barrier joins r²SCAN's Fermi level to the bulk's HSE06 band edges through the electrostatic potential in that middle, with spin–orbit coupling in the valence edge. It is the named face's, and the interface energy is the mean of that face's and the opposite one's. The interface energy is against the bulk semiconductor and the strained contact, whose strain energy is the learned potential's, at the chemical potentials given, which are in the middle of any range that is left free, and against the pure element for any added atoms. That with no reservoir has each cell at the potentials that favour it least, of those that the two crystals allow. A relaxation has settled once its forces are under 0.12 eV/Å and the next step promises under 0.03 eV, or once they are under 0.35 eV/Å and two steps have gained under 0.03 eV.", "check_against_measurements": {"summary": "This method failed its comparison with measurements on such contacts. Against 8 published barriers of cleanly laid or reacted contacts on bare 6H-SiC, it was 0.39 eV off (root mean square), and 0.18 eV too high on average. Seven more, on oxygen-covered 3C-SiC, were 0.71 eV too low. Over all 15, the difference between two contacts was 0.51 eV off, which is worse than the 0.41 eV of predicting none, and had the right sign in only 12 of 23 pairs that differ by 0.2 eV or more. Most compounds, and interface energies, are unchecked. The calculated gaps are 0.11 to 0.14 eV under the measured ones in Hara's thesis (Kyoto University). So these values are this method's, and aren't known to be a real contact's.", "properties": {}}, "known_limit": "Where our DFT code holds a lanthanide's 4f shell in the core, it uses pslibrary's PAW files with an added f projector. That projector was set by agreement with VASP, so a repeat in VASP isn't wholly independent.", "notes": ["on this polar face the barrier is rough, as the potential's slope in the semiconductor's middle is followed in a straight line to the face", "the 4f electrons of Er are held in the core, as for a trivalent atom", "every interface is clean and at 0 K; the search lets the outer 3 to 4 Å of each crystal mix, which for a reactive metal can take up most or all of the contact, as that may be only 11 Å thick", "the search is short and can miss the lowest arrangement, and the barriers have no image lowering or band bending", "the k-mesh is shifted to leave out the zone's centre, so states at a band's very edge aren't sampled; a negative barrier means that the Fermi level lies in the band, and its size is rough", "VASP supplied the band edges' small steps from the k-mesh to the true extrema, and the spin–orbit shift", "the learned potential was given Y in place of Er", "the search could add or remove outer atoms, so the element that meets the contact needn't be the one that usually ends this face"], "caution": "Some of these results are doubtful; see the notes after them.", "electron_barrier_eV": 2.51, "hole_barrier_eV": 0.4, "hse06_band_gap_eV": 2.91, "interface_energy_J_per_m2": 1.89, "interface_energy_with_no_reservoir_J_per_m2": 2.07, "values_are": "means over the cells", "cells_without_a_result": 0, "barrier_standard_error_eV": 0.19, "barrier_standard_error_is": "from the 0.27 eV by which such a contact's cells usually scatter", "chemical_potentials_against_the_elements_eV": {"Si": -0.36, "C": -0.36, "Er": -1.35, "Zn": -0.11}, "cells": [{"contact_face": "(110)", "contact_strains_percent": [4.0, -0.1], "area_angstrom2": 65.6, "formula": "C72Er6Si72Zn54", "electron_barrier_eV": 2.35, "hole_barrier_eV": 0.56, "interface_energy_J_per_m2": 1.85, "rough_electron_barrier_at_the_opposite_face_eV": 1.14, "k_mesh": [6, 2, 1], "largest_force_eV_per_angstrom": 0.045, "relaxation_settled": true, "thickest_mixed_layer_angstrom": 0.0, "contact_atoms": 60, "contact_atoms_over_3.6_angstrom_from_the_semiconductors": 46, "structure_from_the_learned_potential": {"lattice_angstrom": [[4.615, 2.664, 0.0], [-6.153, 10.658, 0.0], [1.779, -0.752, 37.598]], "species": ["Zn", "Zn", "Zn", "Zn", "Zn", "Zn", "Zn", "Zn", "Zn", "Zn", "Zn", "Zn", "Er", "Er", "Zn", "Zn", "Zn", "Zn", "Zn", "Zn", "Si", "Si", "Si", "Si", "Si", "Si", "Si", "Si", "C", "C", "C", "C", "C", "C", "C", "C", "Si", "Si", "Si", "Si", "Si", "Si", "Si", "Si", "C", "C", "C", "C", "C", "C", "C", "C", "Si", "Si", "Si", "Si", "Si", "Si", "Si", "Si", "C", "C", "C", "C", "C", "C", "C", "C", "Si", "Si", "Si", "Si", "Si", "Si", "Si", "Si", "C", "C", "C", "C", "C", "C", "C", "C", "Si", "Si", "Si", "Si", "Si", "Si", "Si", "Si", "C", "C", "C", "C", "C", "C", "C", "C", "Si", "Si", "Si", "Si", "Si", "Si", "Si", "Si", "C", "C", "C", "C", "C", "C", "C", "C", "Si", "Si", "Si", "Si", "Si", "Si", "Si", "Si", "C", "C", "C", "C", "C", "C", "C", "C", "Si", "Si", "Si", "Si", "Si", "Si", "Si", "Si", "C", "C", "C", "C", "C", "C", "C", "C", "Si", "Si", "Si", "Si", "Si", "Si", "Si", "Si", "C", "C", "C", "C", "C", "C", "C", "C", "Er", "Er", "Zn", "Zn", "Zn", "Zn", "Zn", "Zn", "Zn", "Zn", "Zn", "Zn", "Zn", "Zn", "Zn", "Zn", "Zn", "Zn", "Zn", "Zn", "Zn", "Zn", "Zn", "Zn", "Zn", "Zn", "Er", "Er", "Zn", "Zn", "Zn", "Zn", "Zn", "Zn", "Zn", "Zn", "Zn", "Zn", "Zn", "Zn"], "cartesian_positions_angstrom": [[-2.09, 10.334, -16.091], [-1.321, 3.674, -16.09], [0.969, 5.062, -16.066], [-4.357, 8.958, -16.067], [-1.998, 7.819, -15.137], [1.168, 7.676, -15.135], [3.191, 3.792, -15.117], [-4.335, 11.522, -15.115], [0.605, 3.088, -14.522], [-1.63, 12.296, -14.522], [-0.301, 9.818, -14.321], [-0.871, 5.475, -14.314], [2.038, 5.775, -13.0], [-3.21, 9.523, -13.0], [-0.445, 7.59, -12.933], [-2.878, 6.472, -12.933], [0.12, 1.115, -12.899], [2.569, 2.204, -12.897], [0.112, 3.766, -12.225], [-1.299, 11.525, -12.225], [-3.056, 7.087, -10.496], [-0.007, 7.134, -10.497], [-1.494, 4.427, -10.393], [-1.529, 9.816, -10.391], [3.044, 1.774, -10.383], [-0.022, 1.753, -10.382], [-4.654, 9.782, -10.334], [1.528, 4.402, -10.331], [-3.072, 8.88, -9.835], [1.538, 6.225, -9.835], [0.011, 8.902, -9.815], [-1.516, 6.219, -9.816], [3.068, 3.537, -9.73], [1.519, 0.892, -9.731], [-1.568, 11.569, -9.68], [0.002, 3.519, -9.678], [0.009, 8.89, -7.911], [-1.528, 6.224, -7.912], [1.54, 6.223, -7.899], [-3.073, 8.883, -7.899], [3.074, 3.548, -7.839], [1.532, 0.891, -7.84], [-1.548, 11.554, -7.822], [0.0, 3.542, -7.82], [-3.07, 5.334, -7.287], [-1.532, 7.999, -7.287], [-4.606, 7.995, -7.266], [0.004, 5.338, -7.266], [-3.084, 10.648, -7.244], [3.063, 5.33, -7.243], [1.541, 2.66, -7.219], [4.612, 2.672, -7.22], [-4.607, 7.991, -5.358], [-3.077, 10.65, -5.344], [-3.073, 5.332, -5.37], [-1.534, 7.995, -5.37], [-1.546, 2.668, -5.344], [0.002, 5.338, -5.358], [0.0, 0.002, -5.332], [1.54, 2.663, -5.331], [-1.535, 11.541, -4.724], [1.541, 0.886, -4.713], [0.003, 8.88, -4.734], [-3.072, 8.876, -4.725], [1.536, 6.224, -4.725], [-1.538, 6.22, -4.734], [3.076, 3.556, -4.713], [-0.002, 3.558, -4.724], [-1.538, 11.546, -2.831], [1.538, 0.888, -2.831], [0.0, 8.882, -2.831], [-3.077, 8.882, -2.831], [1.538, 6.217, -2.831], [-1.538, 6.217, -2.831], [3.077, 3.553, -2.831], [0.0, 3.553, -2.831], [-3.077, 12.434, -2.204], [0.0, 1.776, -2.204], [-1.538, 9.77, -2.204], [-4.615, 9.77, -2.204], [0.0, 7.105, -2.204], [-3.077, 7.105, -2.204], [1.538, 4.441, -2.204], [-1.538, 4.441, -2.204], [-3.077, 12.434, -0.317], [0.0, 1.776, -0.317], [-1.538, 9.77, -0.317], [-4.615, 9.77, -0.317], [0.0, 7.105, -0.317], [-3.077, 7.105, -0.317], [1.538, 4.441, -0.317], [-1.538, 4.441, -0.317], [-4.615, 7.993, 0.307], [-3.077, 10.658, 0.307], [-3.077, 5.329, 0.307], [-1.538, 7.993, 0.307], [-1.538, 2.664, 0.307], [0.0, 5.329, 0.307], [0.0, 0.0, 0.307], [1.538, 2.664, 0.307], [-4.615, 7.993, 2.2], [-3.077, 10.658, 2.2], [-3.077, 5.329, 2.2], [-1.538, 7.993, 2.2], [-1.538, 2.664, 2.2], [0.0, 5.329, 2.2], [0.0, 0.0, 2.2], [1.538, 2.664, 2.2], [-3.077, 12.434, 2.831], [0.0, 1.776, 2.831], [-1.538, 9.77, 2.831], [-4.615, 9.77, 2.831], [0.0, 7.105, 2.831], [-3.077, 7.105, 2.831], [1.538, 4.441, 2.831], [-1.538, 4.441, 2.831], [-3.077, 12.43, 4.732], [0.0, 1.772, 4.731], [-1.541, 9.769, 4.731], [-4.617, 9.768, 4.732], [0.0, 7.107, 4.723], [-3.077, 7.105, 4.726], [1.54, 4.437, 4.726], [-1.535, 4.437, 4.723], [-1.539, 11.543, 5.356], [1.537, 0.886, 5.357], [0.0, 8.885, 5.346], [-3.081, 8.88, 5.351], [1.537, 6.217, 5.336], [-1.536, 6.212, 5.336], [3.076, 3.545, 5.351], [0.005, 3.548, 5.346], [-1.535, 6.198, 7.232], [1.526, 6.224, 7.231], [0.005, 8.891, 7.251], [0.013, 3.547, 7.251], [3.073, 3.537, 7.258], [-3.089, 8.881, 7.257], [-1.536, 11.542, 7.266], [1.539, 0.888, 7.267], [3.068, 5.33, 7.808], [-1.538, 7.98, 7.807], [-3.078, 5.331, 7.849], [0.005, 5.321, 7.849], [-6.151, 10.652, 7.872], [-3.077, 10.657, 7.872], [-4.62, 7.995, 7.89], [1.54, 2.654, 7.89], [3.054, 5.351, 9.691], [-1.527, 7.956, 9.691], [-3.077, 10.638, 9.798], [4.602, 2.667, 9.798], [0.007, 5.292, 9.787], [1.514, 8.012, 9.787], [-4.578, 7.996, 9.858], [1.563, 2.688, 9.859], [-1.528, 6.2, 10.341], [1.532, 6.228, 10.342], [-0.026, 8.866, 10.368], [3.096, 3.597, 10.376], [-3.024, 8.87, 10.377], [-0.022, 3.531, 10.369], [-4.626, 11.537, 10.422], [-1.547, 11.533, 10.423], [-1.489, 9.066, 12.25], [-0.583, 2.162, 12.25], [-1.219, 5.748, 12.302], [1.294, 6.723, 12.304], [-1.845, 12.104, 12.38], [-4.282, 10.995, 12.382], [-4.401, 8.78, 13.725], [2.333, 2.446, 13.726], [0.831, 4.713, 13.719], [-3.188, 6.343, 13.723], [-1.739, 4.167, 14.423], [-0.335, 7.052, 14.422], [-2.706, 10.752, 14.514], [0.27, 0.26, 14.514], [-0.351, 9.625, 15.415], [2.726, 4.301, 15.41], [0.472, 2.866, 15.414], [-2.597, 8.196, 15.409], [-2.734, 5.627, 16.276], [2.774, 1.728, 16.317], [-4.796, 9.525, 16.318], [0.434, 5.466, 16.276], [-0.048, 1.096, 17.152], [-0.788, 7.757, 17.122], [-1.36, 3.42, 17.126], [-2.144, 10.056, 17.154], [1.604, 3.596, 18.464], [-3.771, 7.575, 18.463], [1.208, 6.879, 18.452], [-4.15, 10.939, 18.476], [-1.826, 12.24, 18.475], [-1.125, 5.589, 18.454], [-0.039, 1.098, 19.806], [-0.797, 7.753, 19.786], [-1.371, 3.417, 19.79], [-2.14, 10.065, 19.808], [0.45, 5.454, 20.63], [-4.853, 9.506, 20.622], [2.735, 1.687, 20.623], [-2.741, 5.639, 20.632]]}, "structure_relaxed_in_r2scan": {"lattice_angstrom": [[4.615, 2.664, 0.0], [-6.153, 10.658, 0.0], [1.77, -0.761, 37.615]], "species": ["Zn", "Zn", "Zn", "Zn", "Zn", "Zn", "Zn", "Zn", "Zn", "Zn", "Zn", "Zn", "Er", "Er", "Zn", "Zn", "Zn", "Zn", "Zn", "Zn", "Si", "Si", "Si", "Si", "Si", "Si", "Si", "Si", "C", "C", "C", "C", "C", "C", "C", "C", "Si", "Si", "Si", "Si", "Si", "Si", "Si", "Si", "C", "C", "C", "C", "C", "C", "C", "C", "Si", "Si", "Si", "Si", "Si", "Si", "Si", "Si", "C", "C", "C", "C", "C", "C", "C", "C", "Si", "Si", "Si", "Si", "Si", "Si", "Si", "Si", "C", "C", "C", "C", "C", "C", "C", "C", "Si", "Si", "Si", "Si", "Si", "Si", "Si", "Si", "C", "C", "C", "C", "C", "C", "C", "C", "Si", "Si", "Si", "Si", "Si", "Si", "Si", "Si", "C", "C", "C", "C", "C", "C", "C", "C", "Si", "Si", "Si", "Si", "Si", "Si", "Si", "Si", "C", "C", "C", "C", "C", "C", "C", "C", "Si", "Si", "Si", "Si", "Si", "Si", "Si", "Si", "C", "C", "C", "C", "C", "C", "C", "C", "Si", "Si", "Si", "Si", "Si", "Si", "Si", "Si", "C", "C", "C", "C", "C", "C", "C", "C", "Er", "Er", "Zn", "Zn", "Zn", "Zn", "Zn", "Zn", "Zn", "Zn", "Zn", "Zn", "Zn", "Zn", "Zn", "Zn", "Zn", "Zn", "Zn", "Zn", "Zn", "Zn", "Zn", "Zn", "Zn", "Zn", "Er", "Er", "Zn", "Zn", "Zn", "Zn", "Zn", "Zn", "Zn", "Zn", "Zn", "Zn", "Zn", "Zn"], "cartesian_positions_angstrom": [[-2.065, 10.33, -16.116], [-1.314, 3.7, -16.115], [0.982, 5.05, -16.091], [-4.363, 8.98, -16.091], [-2.059, 7.806, -15.151], [1.119, 7.633, -15.151], [3.212, 3.823, -15.082], [-4.311, 11.525, -15.081], [0.629, 3.09, -14.535], [-1.622, 12.319, -14.535], [-0.262, 9.787, -14.349], [-0.882, 5.534, -14.349], [2.022, 5.795, -13.017], [-3.198, 9.508, -13.017], [-0.426, 7.597, -12.924], [-2.862, 6.487, -12.924], [0.11, 1.188, -12.87], [2.624, 2.163, -12.87], [0.091, 3.784, -12.256], [-1.291, 11.506, -12.256], [-3.056, 7.086, -10.498], [-0.005, 7.132, -10.498], [-1.495, 4.409, -10.408], [-1.544, 9.822, -10.407], [3.036, 1.779, -10.38], [-0.017, 1.739, -10.379], [-4.649, 9.762, -10.354], [1.515, 4.415, -10.354], [-3.071, 8.87, -9.822], [1.532, 6.228, -9.822], [0.002, 8.906, -9.826], [-1.516, 6.206, -9.826], [3.057, 3.546, -9.734], [1.524, 0.874, -9.734], [-1.573, 11.567, -9.678], [0.001, 3.512, -9.678], [0.005, 8.891, -7.916], [-1.528, 6.216, -7.916], [1.538, 6.224, -7.894], [-3.071, 8.878, -7.894], [3.069, 3.55, -7.845], [1.533, 0.882, -7.845], [-1.55, 11.554, -7.821], [0.002, 3.538, -7.821], [-3.073, 5.337, -7.285], [-1.53, 7.993, -7.285], [-4.609, 7.994, -7.262], [0.003, 5.333, -7.262], [-3.082, 10.644, -7.238], [3.062, 5.33, -7.238], [1.541, 2.654, -7.219], [4.608, 2.672, -7.219], [-4.609, 7.99, -5.357], [-3.079, 10.649, -5.344], [-3.075, 5.332, -5.37], [-1.534, 7.992, -5.37], [-1.548, 2.667, -5.344], [-0.0, 5.336, -5.357], [-0.003, 0.003, -5.334], [1.54, 2.66, -5.334], [-1.537, 11.542, -4.725], [1.54, 0.885, -4.714], [0.001, 8.879, -4.734], [-3.073, 8.875, -4.726], [1.534, 6.224, -4.726], [-1.54, 6.219, -4.734], [3.074, 3.556, -4.714], [-0.003, 3.556, -4.725], [-1.538, 11.546, -2.831], [1.538, 0.888, -2.831], [0.0, 8.882, -2.831], [-3.077, 8.882, -2.831], [1.538, 6.217, -2.831], [-1.538, 6.217, -2.831], [3.077, 3.553, -2.831], [0.0, 3.553, -2.831], [-3.077, 12.434, -2.204], [0.0, 1.776, -2.204], [-1.538, 9.77, -2.204], [-4.615, 9.77, -2.204], [0.0, 7.105, -2.204], [-3.077, 7.105, -2.204], [1.538, 4.441, -2.204], [-1.538, 4.441, -2.204], [-3.077, 12.434, -0.317], [0.0, 1.776, -0.317], [-1.538, 9.77, -0.317], [-4.615, 9.77, -0.317], [0.0, 7.105, -0.317], [-3.077, 7.105, -0.317], [1.538, 4.441, -0.317], [-1.538, 4.441, -0.317], [-4.615, 7.993, 0.307], [-3.077, 10.658, 0.307], [-3.077, 5.329, 0.307], [-1.538, 7.993, 0.307], [-1.538, 2.664, 0.307], [0.0, 5.329, 0.307], [0.0, 0.0, 0.307], [1.538, 2.664, 0.307], [-4.615, 7.993, 2.2], [-3.077, 10.658, 2.2], [-3.077, 5.329, 2.2], [-1.538, 7.993, 2.2], [-1.538, 2.664, 2.2], [0.0, 5.329, 2.2], [0.0, 0.0, 2.2], [1.538, 2.664, 2.2], [-3.077, 12.434, 2.831], [0.0, 1.776, 2.831], [-1.538, 9.77, 2.831], [-4.615, 9.77, 2.831], [0.0, 7.105, 2.831], [-3.077, 7.105, 2.831], [1.538, 4.441, 2.831], [-1.538, 4.441, 2.831], [-3.078, 12.43, 4.73], [0.0, 1.773, 4.728], [-1.541, 9.771, 4.728], [-4.619, 9.77, 4.73], [0.0, 7.108, 4.72], [-3.077, 7.107, 4.723], [1.54, 4.439, 4.723], [-1.535, 4.439, 4.72], [-1.54, 11.544, 5.357], [1.536, 0.887, 5.357], [-0.0, 8.886, 5.343], [-3.082, 8.882, 5.35], [1.539, 6.218, 5.333], [-1.536, 6.216, 5.333], [3.075, 3.546, 5.35], [0.004, 3.549, 5.343], [-1.535, 6.204, 7.222], [1.53, 6.225, 7.222], [0.006, 8.892, 7.24], [0.012, 3.552, 7.24], [3.074, 3.54, 7.25], [-3.089, 8.884, 7.25], [-1.538, 11.542, 7.261], [1.536, 0.889, 7.261], [3.075, 5.33, 7.816], [-1.538, 7.99, 7.816], [-3.076, 5.334, 7.841], [0.006, 5.326, 7.84], [-6.153, 10.652, 7.874], [-3.081, 10.66, 7.874], [-4.617, 7.994, 7.891], [1.538, 2.661, 7.891], [3.039, 5.359, 9.692], [-1.53, 7.944, 9.691], [-3.088, 10.644, 9.785], [4.598, 2.66, 9.785], [0.002, 5.309, 9.752], [1.523, 8.004, 9.753], [-4.581, 7.991, 9.839], [1.555, 2.693, 9.839], [-1.534, 6.2, 10.325], [1.526, 6.227, 10.324], [-0.011, 8.854, 10.37], [3.087, 3.588, 10.387], [-3.04, 8.871, 10.387], [-0.028, 3.555, 10.37], [-4.641, 11.547, 10.421], [-1.549, 11.521, 10.42], [-1.474, 9.134, 12.159], [-0.506, 2.14, 12.156], [-1.201, 5.681, 12.248], [1.25, 6.766, 12.249], [-1.84, 12.14, 12.348], [-4.244, 10.975, 12.347], [-4.421, 8.83, 13.747], [2.369, 2.402, 13.747], [0.794, 4.757, 13.725], [-3.169, 6.29, 13.725], [-1.759, 4.122, 14.361], [-0.379, 7.061, 14.362], [-2.637, 10.767, 14.48], [0.321, 0.314, 14.48], [-0.336, 9.625, 15.393], [2.72, 4.298, 15.376], [0.483, 2.877, 15.391], [-2.603, 8.188, 15.376], [-2.725, 5.619, 16.27], [2.8, 1.736, 16.314], [-4.781, 9.538, 16.314], [0.434, 5.475, 16.27], [-0.04, 1.102, 17.126], [-0.799, 7.759, 17.102], [-1.364, 3.41, 17.102], [-2.136, 10.06, 17.127], [1.604, 3.589, 18.431], [-3.774, 7.576, 18.432], [1.199, 6.876, 18.443], [-4.141, 10.937, 18.472], [-1.821, 12.249, 18.472], [-1.131, 5.581, 18.443], [-0.026, 1.106, 19.804], [-0.814, 7.757, 19.771], [-1.374, 3.397, 19.771], [-2.125, 10.07, 19.804], [0.45, 5.458, 20.616], [-4.874, 9.485, 20.627], [2.709, 1.682, 20.627], [-2.732, 5.642, 20.616]]}}, {"contact_face": "(100)", "contact_strains_percent": [5.9, 4.0], "area_angstrom2": 49.2, "formula": "C54Er3Si54Zn43", "electron_barrier_eV": 2.68, "hole_barrier_eV": 0.23, "interface_energy_J_per_m2": 1.92, "rough_electron_barrier_at_the_opposite_face_eV": 1.18, "k_mesh": [6, 4, 1], "largest_force_eV_per_angstrom": 0.066, "relaxation_settled": true, "thickest_mixed_layer_angstrom": 0.0, "contact_atoms": 46, "contact_atoms_over_3.6_angstrom_from_the_semiconductors": 33, "structure_from_the_learned_potential": {"lattice_angstrom": [[4.615, 2.664, 0.0], [-4.615, 7.993, 0.0], [3.371, -1.61, 38.128]], "species": ["Er", "Zn", "Zn", "Zn", "Zn", "Zn", "Zn", "Zn", "Zn", "Zn", "Zn", "Zn", "Si", "Si", "Si", "Si", "Si", "Si", "C", "C", "C", "C", "C", "C", "Si", "Si", "Si", "Si", "Si", "Si", "C", "C", "C", "C", "C", "C", "Si", "Si", "Si", "Si", "Si", "Si", "C", "C", "C", "C", "C", "C", "Si", "Si", "Si", "Si", "Si", "Si", "C", "C", "C", "C", "C", "C", "Si", "Si", "Si", "Si", "Si", "Si", "C", "C", "C", "C", "C", "C", "Si", "Si", "Si", "Si", "Si", "Si", "C", "C", "C", "C", "C", "C", "Si", "Si", "Si", "Si", "Si", "Si", "C", "C", "C", "C", "C", "C", "Si", "Si", "Si", "Si", "Si", "Si", "C", "C", "C", "C", "C", "C", "Si", "Si", "Si", "Si", "Si", "Si", "C", "C", "C", "C", "C", "C", "Zn", "Zn", "Zn", "Zn", "Zn", "Zn", "Zn", "Zn", "Zn", "Zn", "Zn", "Zn", "Er", "Zn", "Zn", "Zn", "Zn", "Zn", "Zn", "Zn", "Zn", "Zn", "Zn", "Zn", "Zn", "Er", "Zn", "Zn", "Zn", "Zn", "Zn", "Zn", "Zn", "Zn"], "cartesian_positions_angstrom": [[1.508, 0.87, -15.089], [-1.394, 6.086, -14.909], [-0.045, 3.736, -14.908], [0.182, 8.601, -14.878], [2.928, 3.85, -14.876], [-0.901, 10.132, -13.003], [-2.996, 6.518, -12.868], [-0.475, 2.139, -12.862], [-1.317, 4.571, -12.853], [-0.317, 7.233, -12.829], [1.49, 4.101, -12.829], [-2.978, 8.938, -12.219], [-1.538, 4.442, -10.42], [-0.013, 7.097, -10.418], [1.524, 4.436, -10.417], [-0.032, 1.814, -10.378], [-3.061, 7.062, -10.378], [3.124, 1.805, -10.373], [1.54, 0.892, -9.782], [1.536, 6.218, -9.796], [0.006, 8.874, -9.75], [3.071, 3.564, -9.75], [-1.531, 6.208, -9.739], [-0.005, 3.566, -9.738], [1.538, 6.219, -7.89], [0.003, 8.88, -7.861], [3.076, 3.557, -7.861], [-3.075, 8.884, -7.871], [-1.536, 6.214, -7.862], [-0.003, 3.558, -7.862], [-4.612, 7.996, -7.253], [1.538, 2.663, -7.252], [-1.541, 7.996, -7.251], [1.539, 7.99, -7.25], [3.072, 5.333, -7.25], [0.006, 5.333, -7.247], [-3.075, 5.326, -5.352], [-1.539, 7.994, -5.35], [-1.539, 2.668, -5.351], [0.004, 5.332, -5.351], [0.002, 0.001, -5.35], [1.539, 2.664, -5.351], [0.0, 8.882, -4.723], [1.539, 0.888, -4.72], [1.54, 6.217, -4.718], [-1.538, 6.217, -4.722], [3.077, 3.553, -4.723], [0.002, 3.553, -4.722], [0.0, 8.882, -2.831], [1.538, 0.888, -2.831], [1.538, 6.217, -2.831], [-1.538, 6.217, -2.831], [3.077, 3.553, -2.831], [0.0, 3.553, -2.831], [-1.538, 9.77, -2.204], [0.0, 1.776, -2.204], [0.0, 7.105, -2.204], [-3.077, 7.105, -2.204], [1.538, 4.441, -2.204], [-1.538, 4.441, -2.204], [-1.538, 9.77, -0.317], [0.0, 1.776, -0.317], [0.0, 7.105, -0.317], [-3.077, 7.105, -0.317], [1.538, 4.441, -0.317], [-1.538, 4.441, -0.317], [-3.077, 5.329, 0.307], [-1.538, 7.993, 0.307], [-1.538, 2.664, 0.307], [0.0, 5.329, 0.307], [0.0, 0.0, 0.307], [1.538, 2.664, 0.307], [-3.077, 5.329, 2.2], [-1.538, 7.993, 2.2], [-1.538, 2.664, 2.2], [0.0, 5.329, 2.2], [0.0, 0.0, 2.2], [1.538, 2.664, 2.2], [-1.538, 9.77, 2.831], [0.0, 1.776, 2.831], [0.0, 7.105, 2.831], [-3.077, 7.105, 2.831], [1.538, 4.441, 2.831], [-1.538, 4.441, 2.831], [-1.537, 9.767, 4.728], [0.0, 1.774, 4.726], [-0.001, 7.103, 4.729], [-3.077, 7.103, 4.728], [1.538, 4.441, 4.728], [-1.539, 4.439, 4.728], [0.001, 8.878, 5.349], [1.538, 0.885, 5.346], [1.538, 6.217, 5.349], [-1.54, 6.214, 5.349], [3.076, 3.55, 5.343], [-0.001, 3.551, 5.345], [3.075, 3.548, 7.245], [-0.004, 3.55, 7.25], [-3.078, 8.875, 7.25], [1.539, 6.218, 7.256], [0.003, 8.877, 7.256], [-1.537, 6.214, 7.257], [1.536, 2.66, 7.846], [4.61, 2.661, 7.857], [3.074, 5.321, 7.857], [0.003, 5.326, 7.86], [-1.537, 7.992, 7.86], [-3.073, 5.328, 7.874], [1.531, 2.656, 9.757], [-1.531, 7.993, 9.779], [4.602, 2.656, 9.78], [0.007, 5.329, 9.779], [3.066, 5.315, 9.779], [-3.067, 5.329, 9.809], [1.531, 0.882, 10.325], [-0.005, 3.542, 10.324], [3.057, 3.537, 10.36], [-1.526, 6.22, 10.372], [0.002, 8.887, 10.373], [1.548, 6.208, 10.374], [-3.14, 8.816, 12.281], [-0.079, 3.514, 12.28], [-1.098, 6.466, 12.305], [2.865, 3.426, 12.346], [0.117, 8.858, 12.384], [1.579, 6.323, 12.387], [-1.322, 4.883, 14.336], [-2.583, 7.066, 14.336], [3.214, 5.117, 14.227], [4.501, 2.879, 14.228], [2.381, 1.597, 14.441], [1.041, 3.926, 14.44], [0.333, 7.296, 14.885], [0.338, 1.966, 16.086], [-2.01, 5.941, 16.686], [2.633, 5.939, 16.709], [0.311, 9.965, 16.71], [0.273, 4.669, 16.808], [-1.968, 8.553, 16.812], [2.592, 3.27, 16.946], [0.401, 7.328, 17.758], [-2.728, 7.102, 18.956], [-1.344, 4.744, 18.956], [-1.039, 9.628, 18.944], [1.668, 4.938, 18.943], [0.289, 1.94, 19.006], [0.234, 7.239, 20.159], [2.588, 3.265, 20.858], [-2.025, 8.618, 21.096], [0.305, 4.593, 21.099], [0.299, 9.936, 21.106], [2.607, 5.945, 21.101], [-2.009, 5.942, 21.297], [0.252, 1.916, 22.104]]}, "structure_relaxed_in_r2scan": {"lattice_angstrom": [[4.615, 2.664, 0.0], [-4.615, 7.993, 0.0], [3.374, -1.609, 38.137]], "species": ["Er", "Zn", "Zn", "Zn", "Zn", "Zn", "Zn", "Zn", "Zn", "Zn", "Zn", "Zn", "Si", "Si", "Si", "Si", "Si", "Si", "C", "C", "C", "C", "C", "C", "Si", "Si", "Si", "Si", "Si", "Si", "C", "C", "C", "C", "C", "C", "Si", "Si", "Si", "Si", "Si", "Si", "C", "C", "C", "C", "C", "C", "Si", "Si", "Si", "Si", "Si", "Si", "C", "C", "C", "C", "C", "C", "Si", "Si", "Si", "Si", "Si", "Si", "C", "C", "C", "C", "C", "C", "Si", "Si", "Si", "Si", "Si", "Si", "C", "C", "C", "C", "C", "C", "Si", "Si", "Si", "Si", "Si", "Si", "C", "C", "C", "C", "C", "C", "Si", "Si", "Si", "Si", "Si", "Si", "C", "C", "C", "C", "C", "C", "Si", "Si", "Si", "Si", "Si", "Si", "C", "C", "C", "C", "C", "C", "Zn", "Zn", "Zn", "Zn", "Zn", "Zn", "Zn", "Zn", "Zn", "Zn", "Zn", "Zn", "Er", "Zn", "Zn", "Zn", "Zn", "Zn", "Zn", "Zn", "Zn", "Zn", "Zn", "Zn", "Zn", "Er", "Zn", "Zn", "Zn", "Zn", "Zn", "Zn", "Zn", "Zn"], "cartesian_positions_angstrom": [[1.501, 0.868, -15.115], [-1.42, 6.101, -14.897], [-0.044, 3.712, -14.896], [0.178, 8.587, -14.876], [2.911, 3.855, -14.876], [-0.908, 10.134, -13.032], [-3.025, 6.51, -12.85], [-0.49, 2.118, -12.849], [-1.243, 4.612, -12.82], [-0.358, 7.274, -12.814], [1.505, 4.046, -12.815], [-2.99, 8.932, -12.244], [-1.532, 4.446, -10.412], [-0.018, 7.098, -10.426], [1.522, 4.429, -10.427], [-0.045, 1.825, -10.381], [-3.058, 7.042, -10.381], [3.14, 1.814, -10.395], [1.544, 0.892, -9.823], [1.536, 6.216, -9.813], [0.005, 8.872, -9.751], [3.07, 3.564, -9.751], [-1.527, 6.209, -9.73], [-0.003, 3.568, -9.73], [1.538, 6.217, -7.893], [0.004, 8.878, -7.862], [3.075, 3.558, -7.862], [-3.072, 8.885, -7.876], [-1.534, 6.214, -7.856], [-0.001, 3.559, -7.856], [-4.61, 7.997, -7.26], [1.54, 2.662, -7.253], [-1.54, 7.997, -7.254], [1.54, 7.988, -7.25], [3.072, 5.333, -7.25], [0.007, 5.333, -7.244], [-3.077, 5.325, -5.35], [-1.54, 7.996, -5.349], [-1.542, 2.667, -5.35], [0.004, 5.332, -5.347], [0.003, 0.002, -5.352], [1.539, 2.662, -5.348], [0.001, 8.883, -4.729], [1.538, 0.888, -4.725], [1.539, 6.218, -4.721], [-1.539, 6.218, -4.728], [3.078, 3.554, -4.729], [0.0, 3.552, -4.728], [0.0, 8.882, -2.831], [1.538, 0.888, -2.831], [1.538, 6.217, -2.831], [-1.538, 6.217, -2.831], [3.077, 3.553, -2.831], [0.0, 3.553, -2.831], [-1.538, 9.77, -2.204], [0.0, 1.776, -2.204], [0.0, 7.105, -2.204], [-3.077, 7.105, -2.204], [1.538, 4.441, -2.204], [-1.538, 4.441, -2.204], [-1.538, 9.77, -0.317], [0.0, 1.776, -0.317], [0.0, 7.105, -0.317], [-3.077, 7.105, -0.317], [1.538, 4.441, -0.317], [-1.538, 4.441, -0.317], [-3.077, 5.329, 0.307], [-1.538, 7.993, 0.307], [-1.538, 2.664, 0.307], [0.0, 5.329, 0.307], [0.0, 0.0, 0.307], [1.538, 2.664, 0.307], [-3.077, 5.329, 2.2], [-1.538, 7.993, 2.2], [-1.538, 2.664, 2.2], [0.0, 5.329, 2.2], [0.0, 0.0, 2.2], [1.538, 2.664, 2.2], [-1.538, 9.77, 2.831], [0.0, 1.776, 2.831], [0.0, 7.105, 2.831], [-3.077, 7.105, 2.831], [1.538, 4.441, 2.831], [-1.538, 4.441, 2.831], [-1.537, 9.768, 4.726], [0.001, 1.776, 4.724], [0.001, 7.105, 4.727], [-3.076, 7.105, 4.726], [1.538, 4.442, 4.726], [-1.538, 4.44, 4.726], [0.003, 8.881, 5.348], [1.539, 0.887, 5.345], [1.54, 6.219, 5.348], [-1.538, 6.216, 5.347], [3.078, 3.552, 5.342], [0.0, 3.552, 5.345], [3.077, 3.551, 7.237], [-0.001, 3.552, 7.241], [-3.076, 8.879, 7.241], [1.542, 6.22, 7.247], [0.006, 8.882, 7.247], [-1.536, 6.217, 7.247], [1.538, 2.663, 7.842], [4.613, 2.665, 7.858], [3.076, 5.325, 7.858], [0.006, 5.33, 7.856], [-1.533, 7.995, 7.856], [-3.072, 5.33, 7.875], [1.539, 2.662, 9.743], [-1.525, 7.998, 9.762], [4.604, 2.661, 9.773], [0.012, 5.335, 9.763], [3.07, 5.318, 9.773], [-3.062, 5.335, 9.8], [1.535, 0.889, 10.31], [0.002, 3.546, 10.309], [3.063, 3.543, 10.359], [-1.519, 6.226, 10.362], [0.007, 8.889, 10.376], [1.55, 6.216, 10.376], [-3.104, 8.787, 12.253], [-0.09, 3.569, 12.253], [-1.069, 6.485, 12.269], [2.819, 3.402, 12.335], [0.144, 8.892, 12.381], [1.622, 6.332, 12.382], [-1.344, 4.873, 14.276], [-2.604, 7.052, 14.275], [3.212, 5.11, 14.205], [4.495, 2.885, 14.205], [2.404, 1.608, 14.404], [1.061, 3.938, 14.403], [0.296, 7.274, 14.894], [0.344, 1.971, 16.086], [-2.022, 5.934, 16.677], [2.62, 5.926, 16.705], [0.292, 9.959, 16.706], [0.264, 4.65, 16.783], [-1.99, 8.556, 16.784], [2.578, 3.261, 17.065], [0.401, 7.332, 17.739], [-2.744, 7.121, 18.951], [-1.352, 4.717, 18.951], [-1.019, 9.57, 18.951], [1.628, 4.986, 18.95], [0.28, 1.934, 19.015], [0.252, 7.247, 20.166], [2.569, 3.256, 20.859], [-2.023, 8.616, 21.118], [0.302, 4.595, 21.119], [0.294, 9.946, 21.114], [2.612, 5.935, 21.113], [-2.015, 5.938, 21.31], [0.204, 1.89, 22.114]]}}], "notes_on_the_results": {"notes": ["at hole barriers under 0.48 eV the Fermi level is inside r²SCAN's own valence band, whose holes may hold the barrier up", "the search could add or remove atoms at the chemical potentials given, as if from a reservoir, and the interface energy includes what that gained; had the two crystals been their only source, with pure elements left over, the same cells would give 2.07 J/m², or less if those elements reacted in turn"]}, "run_times": ["structure search with the learned potential PET-MAD, 2 runs (154 to 204 atoms): 746 to 1,183 s each on 16 vCPUs (AMD EPYC).", "r²SCAN relaxation in our DFT code, 2 runs (154 to 204 atoms): 178 to 753 s each on 16 vCPUs (Intel Xeon).", "r²SCAN single point in our DFT code (204 atoms): 1,160 s on 16 vCPUs (Intel Xeon).", "r²SCAN single point in our DFT code (154 atoms): 206 s on 16 vCPUs (Intel Xeon)."]}